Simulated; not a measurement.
{"formula": "BaZrS3", "space_group": "Cc", "property": "Bader charges", "method": {"name": "r²SCAN+rVV10, with Bader's analysis of the density", "program": "our DFT code", "known_error": "In our tests on over 100 crystals, our DFT code's and VASP's mean charges of an element differed by 0.01 e in the median, and by about 0.3 e at most, in perchlorates, where our DFT code's match a calculation with all the electrons."}, "notes": ["A Bader charge is not an oxidation state: in a salt it's usually smaller, and in an alloy it also counts how the atoms share the space.", "Our own script averages the atoms' charges, and gives any maximum of the density on a bond between two like atoms of a non-metal or metalloid to those atoms."], "caution": "The crystal's structure or ground state is in some doubt; see the notes after the results.", "structure": {"cell": {"a": 6.899, "b": 11.895, "c": 6.325, "beta": 100.16}, "sites": [["Ba", "4a", 0, 0.172, 0], ["Zr", "4a", 0.0069, 0.4921, 0.7363], ["S", "4a", 0.0054, 0.3299, 0.4853], ["S", "4a", 0.2498, 0.0826, 0.442], ["S", "4a", 0.2639, 0.4161, 0.045]], "relaxed_in": "r²SCAN+rVV10", "starting_structure": "a calculated one from the Alexandria database"}, "values": {"mean_charges_e": {"Ba": 1.56, "Zr": 2.14, "S": -1.23}, "mean_basin_volumes_Å3": {"Ba": 27.4, "Zr": 12.1, "S": 29.4}}, "ground_state": {"method": "r²SCAN+rVV10", "program": "our DFT code", "energy_above_hull_meV_per_atom": 66, "magnetic_order": "none"}, "notes_on_the_results": {"notes": ["The remaining notes are on the crystal's structure and ground state.", "The crystal lies 66 meV per atom above another structure of this formula, one from the Materials Project in space group Pnma.", "At its size, the gap in r²SCAN+rVV10 is typically 20 to 40% too narrow, by our tests, and can be under half the real one."]}, "run_times": {"this_property": ["Our DFT code, r²SCAN+rVV10 single point with Bader charges (10 atoms, 160 k-points): 9 s on 16 vCPUs (AMD EPYC)."]}}